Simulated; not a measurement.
{"formula": "InAlO2", "space_group": "R-3m", "property": "band gap", "method": {"name": "HSE06, without phonons or spin–orbit coupling, but for the values that name the coupling", "program": "dft", "known_error": "In our tests HSE06 closed several narrow gaps, of up to 0.3 eV, and an optical one of 0.75 eV. A zero can also be false where the real crystal has a lower symmetry."}, "notes": ["The calculation keeps the crystal's symmetry, so it could miss a gap that needs orbitals or charges to order, or atoms to pair.", "The change that spin–orbit coupling makes to the gap is from HSE06 made self-consistent with it.", "A gap that the coupling opens usually lies between inverted bands.", "Coordinates of k are in the reciprocal axes of the conventional cell."], "caution": "The crystal's structure or ground state is in some doubt; see the notes after the results.", "values": {"band_gap_eV": 0.0, "band_gap_with_spin_orbit_eV": 0.38, "gap_type_with_spin_orbit": "direct", "valence_top_with_spin_orbit_at": "near k = (0.33, 0.34, 0.33)", "conduction_bottom_with_spin_orbit_at": "near k = (0.33, 0.34, 0.33)", "least_direct_gap_with_spin_orbit_eV": 0.38}, "structure": {"cell": {"a": 2.897, "c": 19.326}, "sites": [["In", "3a", 0, 0, 0], ["Al", "3b", 0, 0, 0.5], ["O", "6c", 0, 0, 0.117]], "relaxed_in": "r²SCAN", "starting_structure": "a calculated one from the Alexandria database"}, "ground_state": {"method": "r²SCAN", "program": "dft", "energy_above_hull_meV_per_atom": 66, "band_gap_eV": 0.0, "magnetic_order": "none"}, "notes_on_the_results": {"notes": ["The bands touch, cross or nearly do, so any gap is under 0.05 eV.", "The band edges aren't followed once the gap has closed, so how far the bands overlap or have crossed is unknown.", "The remaining notes are on the crystal's structure and ground state.", "The ground state's bands, in r²SCAN, touch or overlap only slightly, and that functional can close a real gap."]}, "run_times": {"this_property": ["HSE06 single point with band energies, 3 runs (4 atoms, 432 k-points): from 7 s (bands at 15 k-points) to 11 s (bands at 7 k-points) on 16 vCPUs (AMD EPYC), summing to 26 s.", "r²SCAN+SOC single point with band energies (4 atoms, 338 k-points, with a search for the band edges over many further k-points): 11 s on 4 vCPUs (AMD EPYC).", "HSE06+SOC single point with band energies, 3 runs (4 atoms, 432 k-points): from 45 s (bands at 3 k-points) to 65 s (bands at 15 k-points) on 16 vCPUs (AMD EPYC), summing to 2.7 min.", "Together these used 50 vCPU-minutes."]}}